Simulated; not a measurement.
{"formula": "SrCaZnAsP", "space_group": "Cmc2_1", "property": "electronic permittivity and Born charges", "method": {"name": "HSE06 perturbation theory, with the ions held, on the structure from r²SCAN", "program": "dft", "known_error": "In our tests of HSE06 on 19 crystals without moments, the electronic permittivity was typically 2% from the measured one, and at worst 35% too low."}, "notes": ["The indices and the reflectance, at normal incidence, hold well below the gap and above the vibrations, and the polarisability is by Clausius and Mossotti's relation. A single permittivity is a mean over directions, and the single index and the reflectance follow from the mean electronic permittivity. The principal indices are listed lowest first, and the birefringence is their spread.", "Tensors have x along a and y in the plane of a and b, and a Born tensor is that of the atom at its site's listed position, with a row for each direction of the field.", "The structure's stability wasn't tested in HSE06.", "The remaining notes are on the crystal's structure and ground state.", "The gap in r²SCAN is typically 20 to 30% too narrow, by our tests."], "caution": "Some of these results are doubtful; see the notes after them.", "structure": {"cell": {"a": 4.223, "b": 16.565, "c": 6.88}, "sites": [["Sr", "4a", 0, 0.1988, 0], ["Ca", "4a", 0, 0.0244, 0.2975], ["Zn", "4a", 0, 0.4095, 0.1443], ["As", "4a", 0, 0.1642, 0.5471], ["P", "4a", 0, 0.443, 0.5058]], "relaxed_in": "r²SCAN", "starting_structure": "a calculated one from the Open Quantum Materials Database"}, "values": {"electronic_permittivity": 8.31, "refractive_index": 2.88, "principal_refractive_indices": [2.859, 2.867, 2.92], "birefringence": 0.06, "reflectance_below_the_gap": 0.235, "electronic_polarisability_Å3_per_formula_unit": 20.4, "electronic_permittivity_tensor": [[8.52, 0, 0], [0, 8.17, 0], [0, 0, 8.22]], "born_charges_e": [{"site": "Sr", "mean": 2.51, "tensor": [[2.19, 0, 0], [0, 3.23, 0.36], [0, 0.46, 2.1]]}, {"site": "Ca", "mean": 2.0, "tensor": [[2.3, 0, 0], [0, 1.49, 0.22], [0, 0.19, 2.2]]}, {"site": "Zn", "mean": 1.66, "tensor": [[1.95, 0, 0], [0, 1.41, 0.18], [0, -0.18, 1.62]]}, {"site": "As", "mean": -2.98, "tensor": [[-3.21, 0, 0], [0, -3.13, 0.14], [0, -0.05, -2.61]]}, {"site": "P", "mean": -3.18, "tensor": [[-3.23, 0, 0], [0, -3.0, -0.39], [0, -0.28, -3.31]]}]}, "ground_state": {"method": "r²SCAN", "program": "dft", "energy_above_hull_meV_per_atom": 0, "magnetic_order": "none"}, "notes_on_the_results": {"notes": ["Those differ slightly, which adds to the error of any difference between the runs, and can by itself fail a check.", "The field's k-mesh was a little too coarse. So HSE06's response is corrected by two thirds of the change that r²SCAN shows from that mesh to a converged one, since HSE06's electronic permittivity changed by about that share in our tests. Uncorrected, the mean electronic permittivity is 8.10.", "Where the gap without exact exchange is narrow or closed, as it is here, HSE06's electronic permittivity can be far off."]}, "run_times": {"this_property": ["HSE06 single point (10 atoms, 40 k-points): 54 s on 16 vCPUs (Intel Xeon).", "HSE06 DFPT permittivity and Born charges with their ground state (10 atoms, 40 k-points): 9.6 min on 32 vCPUs (Intel Xeon).", "r²SCAN DFPT permittivity and Born charges with their ground state (10 atoms, 40 k-points): 71 s on 16 vCPUs (Intel Xeon).", "r²SCAN DFPT permittivity and Born charges with their ground state (10 atoms, 135 k-points, further k-points of its own for the field's response): 53 s on 16 vCPUs (AMD EPYC).", "Together these used 5.9 vCPU-hours."]}}